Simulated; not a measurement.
{"what": "The passage of one S atom through hexagonal bilayer SiO₂ with no defect.", "series": ["Non-metal atoms through hexagonal bilayer SiO₂ with no defect (the atom changes)", "S atoms through openings in hexagonal bilayer SiO₂ (the opening changes)", "S atoms through sheets with no defect (the sheet changes)"], "method": "Plane-wave PAW DFT in VASP 6.6.1, with Gaussian smearing of 0.01 eV, and a correction of the energy for the cell's dipole. Structures, and every value that names no other method, are from r²SCAN+rVV10 on Γ alone, at its own lattice constant. Structures, paths and vibrations are on quicker settings (450 eV, coarser grids and softer datasets), and the values under energies are single points at 500 eV. At each minimum and top the next lower total moment was tried too. So was the next higher, if the free guest and the empty sheet have that much, if moments were opposed, or if the gap for turning a spin was under 1.2 eV. Where a low-lying state had two or more unpaired electrons on separate atoms, one start with those opposed was tried as well. The values of HSE06+D3(BJ), rev-vdW-DF2, RPBE+D3(0) are single points at those structures, from r²SCAN+rVV10's lowest spin state and any of another total within 0.4 eV, and not their own minima or saddles. D3 is added by the library dftd3, with no three-body term. The periodic cell is neutral, with one guest, and the sheet free-standing, with no substrate or field. Spin is collinear, with no spin–orbit coupling. Energies are static, with no zero-point or thermal terms, except where they say so.", "search": "The learned potential PET-MAD-S 1.6 proposed the structures: it dropped the atom on up to ten spots of each face (or of one, where they're alike) and put it at 16 random places in the sheet, all within 3.2 Å of the cell's middle, and relaxed 3 ways through, of which 1 had its minima relaxed in DFT. The minima and tops given here were then relaxed in r²SCAN+rVV10, with every atom free and the cell fixed, by our own optimiser. A hop's images were roughly relaxed across it, each with a spring to its proposed place, and its saddle was then converged with no spring. A saddle's order was tested only in the guest's own vibrations. The atom was also dropped on any of the usual sites that those lacked in r²SCAN+rVV10 itself, and straight over the potential's best landing if that lay within the sheet and no other drop had reached it. The potential disfavours an unbonded atom, so DFT also followed the way straight through the widest channel. The potential's ways were then considered only if that had a barrier of over 0.3 eV, and without their hops to or from minima over its top. The path is the lowest over all those hops, which may be joined through copies by symmetry. Hops that looked far lower than the highest weren't climbed. No path was tried on which the atom stays behind in place of one of the sheet's, or carries one away, so a lower route may exist.", "lab_check": "This kind missed its only measured barrier: r²SCAN+rVV10 gives 4.2 eV for H through flat graphene, four times the 1.0 eV that one lab infers for it (Sun et al., arXiv:1912.09220), perhaps of another process. H's binding to graphene is within 3% of a value inferred from its lifetime on graphite, and Si's bond in graphene's vacancy within 4% of its imaged length. Six of seven observed sites or moments are right. The exception is H on h-BN, which is seen on B in a thin film, and here rests unbonded. Nothing is checked for the chalcogenides, or for a barrier at a defect.", "known_errors": "The search can miss a lower path or minimum. Two random cases that were searched again, harder and from another seed, gave the same within 1 meV, which is too few to say how often. The cell's size is still untested for atoms. The other functionals are at the main one's lattice constant, so part of their spread is strain. In graphene and h-BN, RPBE gains about 0.8 eV for each Å by which the sheet's bonds lengthen in all, which can be most of a low barrier, and rev-vdW-DF2 a third of that. ", "definitions": "A minimum counts if the guest has pulled none of the sheet's atoms from its place, or else only where no other was found. A landing is the lowest such one that an atom dropped from that side relaxed into, which can lie within the sheet, or any lower one on the paths at over 2.6 Å from the middle on that side, if the way from there has the same top. A barrier is the path's top over that landing, so it leaves out the energy to get away again afterwards. The binding energy is the free atom's and the empty sheet's, less that of the deepest minimum that counts, which needn't lie on the path. A height is over the sheet's middle plane, as that lies about the atom.", "empty_sheet": {"cell": "Si28O56", "lattice_constant_A": 5.261, "faces_are_alike": true, "widest_straight_channel_radius_to_the_nuclei_A": 2.61, "cell_moment_muB": 0, "gap_between_the_cells_levels_at_Γ_eV": {"r²SCAN+rVV10": 6.09, "HSE06+D3(BJ)": 7.34}}, "free_atom_moment_muB": {"r²SCAN+rVV10": 2.0, "HSE06+D3(BJ)": 2.0, "rev-vdW-DF2": 2.0, "RPBE+D3(0)": 2.0}, "outcome": "In r²SCAN+rVV10 the top lies 0.4 eV over the free atom, so a landed atom leaves the sheet more easily than it passes, unless leaving has as high a barrier, which wasn't calculated.", "energies": {"barrier_from_above_eV": {"r²SCAN+rVV10": 0.58, "HSE06+D3(BJ)": 0.75, "rev-vdW-DF2": 0.55, "RPBE+D3(0)": 0.99}, "binding_energy_eV": {"r²SCAN+rVV10": 0.32, "HSE06+D3(BJ)": 0.12, "rev-vdW-DF2": 0.29}, "top_over_the_free_atom_eV": {"r²SCAN+rVV10": 0.42, "HSE06+D3(BJ)": 0.58, "rev-vdW-DF2": 0.38, "RPBE+D3(0)": 0.84}, "top_over_the_deepest_minimum_eV": {"r²SCAN+rVV10": 0.74, "HSE06+D3(BJ)": 0.71, "rev-vdW-DF2": 0.67, "RPBE+D3(0)": 0.9}}, "the_guest's_vibrations_per_cm": {"about": "Harmonic, and negative where imaginary. The sheet is held still, so the top's lowest, which is taken as the one along the path, can be real. Those under about 100, or 200 for H, are within the noise.", "at_the_landing_from_above": [16, 20, 42], "at_the_top": [-64, 206, 211]}, "what_zero_point_energy_would_add_to_the_barrier_eV": 0.02, "rates": {"about": "Passages a second of an atom at the upper landing, by harmonic transition-state theory with no tunnelling: the prefactor times exp(−barrier/kT). The prefactor has only the guest's own vibrations and zero-point energy, with the sheet held still and soft or imaginary modes taken as at least 50 cm⁻¹, so it's rough, by a factor of ten or more. It leaves out getting away on the far side, and the atom's leaving, pairing or etching the sheet by easier ways.", "at_25_C": {"log10_of_the_prefactor_per_s": 10.9, "log10_of_the_rate_per_s": {"r²SCAN+rVV10": 1.1, "HSE06+D3(BJ)": -1.8, "rev-vdW-DF2": 1.6, "RPBE+D3(0)": -5.8}, "spread_in_decades": 7.4}, "at_400_C": {"log10_of_the_prefactor_per_s": 10.9, "log10_of_the_rate_per_s": {"r²SCAN+rVV10": 6.6, "HSE06+D3(BJ)": 5.3, "rev-vdW-DF2": 6.8, "RPBE+D3(0)": 3.5}, "spread_in_decades": 3.3}}, "landing_from_above": {"height_A": 4.4, "nearest_neighbours_A": {"O": [3.22, 3.33, 3.37], "Si": [3.91]}, "moment_in_the_guest's_paw_sphere_muB": 1.13, "guest_bader_charge_e": 0.01, "largest_move_of_a_sheet_atom_A": 0.04, "cell_moment_muB": {"r²SCAN+rVV10": 2.0, "HSE06+D3(BJ)": 2.0, "rev-vdW-DF2": 2.0, "RPBE+D3(0)": 2.0}, "gap_between_the_cells_levels_at_Γ_eV": {"r²SCAN+rVV10": 1.3, "HSE06+D3(BJ)": 2.3}}, "deepest_minimum": {"height_A": 0.0, "nearest_neighbours_A": {"O": [3.03, 3.04, 3.04, 3.04, 3.04, 3.04], "Si": [3.44, 3.44, 3.44, 3.44, 3.44, 3.44]}, "moment_in_the_guest's_paw_sphere_muB": 1.09, "guest_bader_charge_e": -0.06, "largest_move_of_a_sheet_atom_A": 0.04, "cell_moment_muB": {"r²SCAN+rVV10": 2.0, "HSE06+D3(BJ)": 2.0, "rev-vdW-DF2": 2.0, "RPBE+D3(0)": 2.0}, "gap_between_the_cells_levels_at_Γ_eV": {"r²SCAN+rVV10": 1.36, "HSE06+D3(BJ)": 2.41}}, "top_of_the_path": {"height_A": 1.84, "nearest_neighbours_A": {"O": [2.71, 2.72, 2.72, 2.72, 2.72, 2.72], "Si": [3.07, 3.07, 3.07, 3.07, 3.07, 3.08]}, "moment_in_the_guest's_paw_sphere_muB": 1.07, "guest_bader_charge_e": -0.13, "largest_move_of_a_sheet_atom_A": 0.09, "cell_moment_muB": {"r²SCAN+rVV10": 2.0, "HSE06+D3(BJ)": 2.0, "rev-vdW-DF2": 2.0, "RPBE+D3(0)": 2.0}, "gap_between_the_cells_levels_at_Γ_eV": {"r²SCAN+rVV10": 1.71, "HSE06+D3(BJ)": 2.69}, "energy_of_deforming_the_sheet_alone_eV": 0.11}, "held_in_the_widest_channel": {"about": "In r²SCAN+rVV10 on the quicker settings, with the atom held at the height at which that is narrowest, and all else roughly relaxed on a spring. It needn't be a minimum or a saddle.", "over_the_free_atom_eV": 0.42}, "path": {"about": "From above to below, in r²SCAN+rVV10 on the quicker settings. Energies count from the landing from above, and the images' include the smearing's entropy. Images are only roughly relaxed, on springs, and can lie a few per cent over a saddle. Of two humps in a hop that mirror each other only one was climbed.", "steps": [{"minimum_eV": 0.0, "height_A": 4.4, "nearest_neighbours_A": {"O": [3.22, 3.33, 3.37], "Si": [3.91]}}, {"hop": "climbed", "top_eV": 0.59, "images_height_A": [4.4, 4.0, 3.46, 2.92, 2.39, 1.84, 1.33, 0.79, 0.27, -0.27, -0.79, -1.33, -1.86, -2.39, -2.92, -3.46, -4.01, -4.4], "images_eV": [0.0, 0.03, 0.14, 0.33, 0.52, 0.59, 0.52, 0.24, -0.09, -0.09, 0.24, 0.52, 0.59, 0.52, 0.32, 0.14, 0.03, 0.0], "images_cell_moment_muB": [2.0, 2.0, 2.0, 2.0, 2.0, 2.0, 2.0, 2.0, 2.0, 2.0, 2.0, 2.0, 2.0, 2.0, 2.0, 2.0, 2.0, 2.0], "its_dips_relaxed": [{"minimum_eV": -0.15, "height_A": 0.0, "nearest_neighbours_A": {"O": [3.04, 3.04, 3.04, 3.04, 3.04, 3.04], "Si": [3.44, 3.44, 3.44, 3.44, 3.44, 3.44]}}]}, {"minimum_eV": 0.0, "height_A": -4.4, "nearest_neighbours_A": {"O": [3.22, 3.33, 3.37], "Si": [3.91]}}]}, "structures": {"about": "Cartesian positions in Å, from r²SCAN+rVV10, of the guest and then of 24 of the sheet's atoms about its way.", "cell": [[13.154, 4.557, 0.0], [-10.523, 9.113, 0.0], [0.0, 0.0, 18.0]], "empty": ["Si 0.00 3.04 1.61", "O 0.00 3.04 0.00", "Si 0.00 3.04 -1.61", "Si 2.63 1.52 1.61", "O 2.63 1.52 0.00", "Si 2.63 1.52 -1.61", "O 1.33 2.30 2.15", "O 1.30 2.26 -2.15", "O 2.61 0.00 2.15", "O 2.65 0.00 -2.15", "O -1.30 2.26 2.15", "O -1.33 2.30 -2.15", "O -1.30 -2.26 2.15", "O -1.33 -2.30 -2.15", "Si -2.63 1.52 1.61", "O -2.63 1.52 0.00", "Si -2.63 1.52 -1.61", "O -2.65 0.00 2.15", "O -2.61 0.00 -2.15", "Si 2.63 -1.52 1.61", "O 2.63 -1.52 0.00", "Si 2.63 -1.52 -1.61", "O 1.33 -2.30 2.15", "O 1.30 -2.26 -2.15"], "landing_from_above": ["S 0.19 0.28 4.40", "Si 0.00 3.04 1.61", "O 0.00 3.04 0.00", "Si 0.00 3.04 -1.62", "Si 2.63 1.52 1.61", "O 2.63 1.52 0.00", "Si 2.63 1.52 -1.62", "O 1.31 2.27 2.15", "O 1.28 2.22 -2.15", "O 2.63 0.00 2.15", "O 2.70 0.00 -2.15", "O -1.32 2.28 2.15", "O -1.35 2.34 -2.15", "O -1.32 -2.29 2.15", "O -1.35 -2.33 -2.15", "Si -2.63 1.52 1.61", "O -2.63 1.52 0.00", "Si -2.63 1.52 -1.61", "O -2.64 0.00 2.15", "O -2.57 0.00 -2.15", "Si 2.63 -1.52 1.61", "O 2.63 -1.51 0.00", "Si 2.63 -1.52 -1.61", "O 1.32 -2.29 2.15", "O 1.28 -2.22 -2.15"], "deepest_minimum": ["S 0.00 0.00 0.00", "Si 0.00 3.04 1.62", "O 0.00 3.04 0.00", "Si 0.00 3.04 -1.62", "Si 2.63 1.52 1.62", "O 2.63 1.52 0.00", "Si 2.63 1.52 -1.62", "O 1.32 2.29 2.15", "O 1.32 2.29 -2.16", "O 2.65 0.00 2.15", "O 2.65 0.00 -2.16", "O -1.33 2.30 2.15", "O -1.33 2.30 -2.15", "O -1.32 -2.30 2.15", "O -1.33 -2.30 -2.15", "Si -2.63 1.52 1.62", "O -2.63 1.52 0.00", "Si -2.63 1.52 -1.62", "O -2.64 0.00 2.16", "O -2.64 0.00 -2.16", "Si 2.63 -1.52 1.62", "O 2.63 -1.52 0.00", "Si 2.63 -1.52 -1.62", "O 1.32 -2.29 2.15", "O 1.32 -2.29 -2.16"], "top_of_the_path": ["S 0.00 0.00 1.84", "Si -0.01 3.06 1.61", "O 0.00 3.07 0.00", "Si 0.00 3.04 -1.61", "Si 2.65 1.54 1.61", "O 2.65 1.54 0.00", "Si 2.63 1.52 -1.61", "O 1.35 2.34 2.15", "O 1.30 2.25 -2.14", "O 2.70 0.01 2.15", "O 2.66 0.00 -2.14", "O -1.35 2.33 2.15", "O -1.33 2.30 -2.14", "O -1.34 -2.34 2.15", "O -1.33 -2.31 -2.14", "Si -2.66 1.52 1.61", "O -2.66 1.53 0.00", "Si -2.64 1.52 -1.61", "O -2.70 -0.01 2.15", "O -2.60 0.00 -2.14", "Si 2.66 -1.52 1.61", "O 2.66 -1.53 0.00", "Si 2.63 -1.52 -1.61", "O 1.35 -2.33 2.15", "O 1.30 -2.25 -2.14"]}, "run_times": ["r²SCAN+rVV10 relaxations of the perfect sheet's unit in VASP, at eight lattice constants (12 atoms): 2,775 s on 8 vCPUs (AMD EPYC).", "r²SCAN+rVV10 relaxation in VASP, with any trials of other spin states, 9 runs (84 to 85 atoms): 522 to 8,082 s each on 16 vCPUs (AMD EPYC, Intel Xeon).", "a search for resting places and paths, by the learned potential PET-MAD-S 1.6 (85 atoms): 743 s on 8 vCPUs (Intel Xeon).", "r²SCAN+rVV10 relaxation of one image across its path, in VASP, 17 runs (85 atoms): 763 to 3,036 s each on 16 vCPUs (AMD EPYC, Intel Xeon).", "r²SCAN+rVV10 search for a saddle in VASP, with the guest's vibrations and any trials of other spin states there (85 atoms): 7,142 s on 16 vCPUs (AMD EPYC).", "single points in VASP, with any trials of other spin states, by r²SCAN+rVV10, rev-vdW-DF2, RPBE+D3(0), 4 runs (84 to 85 atoms): 644 to 3,424 s each on 16 vCPUs (AMD EPYC).", "single points in VASP, with any trials of other spin states, by r²SCAN+rVV10, HSE06+D3(BJ), 4 runs (84 to 85 atoms): 429 to 2,793 s each on 32 vCPUs (AMD EPYC, Intel Xeon).", "single points in VASP, with any trials of other spin states, by r²SCAN+rVV10 (84 atoms): 385 s on 16 vCPUs (AMD EPYC).", "the guest's vibrations by finite differences, in r²SCAN+rVV10, in VASP (85 atoms): 1,594 s on 16 vCPUs (Intel Xeon).", "single points in VASP, with any trials of other spin states, by r²SCAN+rVV10, rev-vdW-DF2, RPBE+D3(0) (1 atoms): 732 s on 8 vCPUs (AMD EPYC).", "single points in VASP, with any trials of other spin states, by r²SCAN+rVV10, HSE06+D3(BJ) (1 atoms): 521 s on 8 vCPUs (AMD EPYC).", "single points in VASP, with any trials of other spin states, by r²SCAN+rVV10 (1 atoms): 139 s on 8 vCPUs (AMD EPYC)."]}